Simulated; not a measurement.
{"formula": "Pt0.762Ti0.238Se2", "space_group": "P-3m1", "property": "random alloy", "of": {"alloy": "Pt1-xTixSe2", "x": 0.238}, "method": {"name": "r²SCAN+rVV10 on a special quasirandom cell of 63 atoms, at 0 K and without the entropy of mixing; the gap is HSE06's without spin–orbit coupling, from that cell's highest filled level to its lowest empty one", "program": "The DFT code, and icet 4.0 for the arrangement", "known_error": "In our tests on nine compounds of Pd, Pt or Ir without moments, none an oxide, fluoride or chloride, HSE06 missed the measured gap by 0.3 eV on average, either way."}, "notes": ["The gap is that of one small arrangement, whose outermost levels may lie on a few atoms, so it can differ in a larger cell.", "Spin–orbit coupling is left out, which may narrow the gap.", "The distances are means over each shared site's 6 nearest atoms.", "The formation energy is relative to fcc Pt, ω-Ti (lower in r²SCAN+rVV10 than its usual form) and trigonal Se."], "caution": "Some of these results are doubtful; see the notes after them.", "structure": {"cell": {"a": 3.643, "c": 5.758}, "sites": [[{"Pt": 0.762, "Ti": 0.238}, "1a", 0, 0, 0], ["Se", "2d", "1/3", "2/3", 0.2418]], "relaxed_in": "r²SCAN+rVV10", "starting_structure": "one between the relaxed PtSe2 and TiSe2, both begun in the structure of PtSe2, which is a measured one from the Crystallography Open Database"}, "values": {"band_gap_eV": 0.7, "mixing_energy_meV_per_atom": 30.3, "interaction_parameter_eV_per_shared_site": 0.501, "formation_energy_eV_per_atom": -0.617, "net_spin_moment_μB_per_atom": 0.0, "density_g_per_cm3": 7.98, "volume_Å3_per_atom": 22.06, "volume_above_vegards_law_percent": 3.0, "mean_nearest_neighbour_distances_Å": {"Pt–Se": 2.51, "Ti–Se": 2.58}}, "ground_state": {"method": "r²SCAN+rVV10", "program": "dft", "energy_above_hull_meV_per_atom": 30}, "notes_on_the_results": {"notes": ["TiSe2 keeps this space group, but differs much from PtSe2 in its atoms' places or its cell's shape, and the mixing energy and Vegard's law are taken from that form.", "Neither end member was found to have moments, and the cell was started with parallel spins on Pt. Another cell, which was started without spin, gave a mixing energy of 30.3 meV per atom, at x = 0.238. No other start was tried, so a lower state may exist.", "The cell ended with next to no moment.", "The structure is the supercell's average, in PtSe2's symmetry, and the atoms lie up to 0.33 Å from its sites. A learned potential took the relaxation's first steps, and DFT finished it."]}, "run_times": {"this_property": ["r²SCAN+rVV10 single point, 4 runs (3 atoms): from 4 s (700 k-points, light settings) to 6 s (700 k-points, spin-polarised, light settings) on 4 vCPUs, summing to 21 s.", "r²SCAN+rVV10 relaxation, 3 runs (3 atoms): from 8 s (288 k-points, 8 steps) to 38 s (3,888 k-points, 6 steps) on 4 vCPUs (Intel Xeon), summing to 65 s.", "r²SCAN+rVV10 single point with band energies, 3 runs (3 atoms, 864 k-points): from 6 s (bands at 14 k-points) to 18 s (bands at 1,251 k-points) on 4 vCPUs, summing to 34 s.", "r²SCAN+rVV10 single point with density of states (3 atoms, 2,673 k-points): 13 s on 4 vCPUs (Intel Xeon 6975P-C).", "r²SCAN+rVV10+SOC single point with density of states (3 atoms, 2,673 k-points): 25 s on 4 vCPUs (Intel Xeon 6975P-C).", "r²SCAN+rVV10+SOC single point with band energies (3 atoms, 2,673 k-points, bands at 11 k-points): 55 s on 4 vCPUs (Intel Xeon Platinum 8259CL).", "The learned potential PET-MAD, first guess at the structure, which DFT may not use (3 atoms): 11 s on 4 vCPUs (AMD EPYC).", "r²SCAN+rVV10 single point, 5 runs (3 atoms): from 6 s (576 k-points, light settings) to 9 s (576 k-points, spin-polarised, light settings) on 4 vCPUs, summing to 38 s.", "r²SCAN+rVV10 single point, 2 runs (63 atoms, 80 k-points): 3.5 to 3.7 min each on 16 vCPUs (AMD EPYC).", "r²SCAN+rVV10 relaxation, 3 runs (3 atoms): from 9 s (288 k-points, 5 steps) to 16 s (648 k-points, 7 steps) on 4 vCPUs (Intel Xeon), summing to 35 s.", "r²SCAN+rVV10 relaxation, 4 runs: from 11 s (3 atoms, 3,600 k-points, 7 steps) to 10 min (63 atoms, 36 k-points, spin-polarised, 8 steps) on 16 vCPUs (AMD EPYC), summing to 25 min.", "r²SCAN+rVV10 single point with band energies, 2 runs (3 atoms, 847 k-points): 7 s (bands at 26 k-points) and 11 s (bands at 348 k-points) on 4 vCPUs.", "r²SCAN+rVV10 single point with band energies, 4 runs: from 8 s (3 atoms, 847 k-points, bands at 1,356 k-points) to 6.9 min (63 atoms, 18 k-points, bands at 97 k-points) on 16 vCPUs (AMD EPYC), summing to 14 min.", "The learned potential PET-OMat, relaxations of the shaken end members, with the choice of their supercell (63 atoms): 26 s on 4 vCPUs (AMD EPYC).", "icet and the learned potential PET-OMat, search for a special quasirandom structure, and its relaxation to start DFT from (63 atoms): 73 s on 4 vCPUs (AMD EPYC).", "HSE06 single point with band energies (63 atoms, 4 k-points, bands at 3 k-points): 3.4 min on 32 vCPUs (AMD EPYC).", "HSE06 single point (63 atoms, 4 k-points): 1.8 min on 32 vCPUs (AMD EPYC).", "Together these used 16 vCPU-hours.", "Of these, the runs added for a random alloy's supercell (methods run: r²SCAN+rVV10, a learned potential, HSE06) used 16 vCPU-hours.", "A calculation may also rest on runs that weren't added for it.", "Its runs, timed or not, include those on its pure end members."]}}